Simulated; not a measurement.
{"title": "H₂O breaking the Si–Si back bond of (*GeH)(*Si)₂Si(OH), on Si₀.₅Ge₀.₅(100), with OH on each dimer's Si and H on its Ge, on alternate sides of the row, at site 6", "sort": "cleavage of a back bond", "process": "chemical etching, by neutral molecules or atoms in a vacuum, with no ions, light or solvent", "equation": "(*GeH)(*Si)₂Si(OH) + H₂O(g) → (*GeH)(*Si)Si(OH)₂ + *SiH", "notation": "A star marks an atom that is bound to the rest of the solid, a dot a dangling bond, and (g) one molecule or atom in the gas.", "surface": "Si₀.₅Ge₀.₅(100), with OH on each dimer's Si and H on its Ge, on alternate sides of the row.", "molecules": ["H₂O, water"], "series": [{"series": "A molecule breaks one of a surface atom's bonds (the proton's relay: none; the surface: Si₀.₅Ge₀.₅(100), with OH on each dimer's Si and H on its Ge, on alternate sides of the row; the site: 6; the bond: to *Si (a back bond); the atom's end groups: (OH); the atom's bonds to the solid: 3)", "what_changes": "the etchant", "here": "H₂O"}, {"series": "A molecule breaks one of a surface atom's bonds (the etchant: H₂O; the surface: Si₀.₅Ge₀.₅(100), with OH on each dimer's Si and H on its Ge, on alternate sides of the row; the site: 6; the bond: to *Si (a back bond); the atom's end groups: (OH); the atom's bonds to the solid: 3)", "what_changes": "the proton's relay", "here": "none"}, {"series": "A molecule breaks one of a surface atom's bonds (the etchant: H₂O; the proton's relay: none; the surface: Si₀.₅Ge₀.₅(100), with OH on each dimer's Si and H on its Ge, on alternate sides of the row; the site: 6; the atom's end groups: (OH); the atom's bonds to the solid: 3; the kind of bond: one to the solid)", "what_changes": "the bond", "here": "to *Si (a back bond)"}, {"series": "A molecule breaks one of a surface atom's bonds (the etchant: H₂O; the proton's relay: none; the atom's end groups: (OH); the atom's bonds to the solid: 3; the kind of bond: one to the solid)", "what_changes": "the surface and its site, and where an atom has unlike bonds the one that breaks", "here": "Si₀.₅Ge₀.₅(100), with OH on each dimer's Si and H on its Ge, on alternate sides of the row; site 6; (*GeH)(*Si)₂Si(OH); bond to *Si (a back bond)"}], "method": {"slab": "The slab was cut from the bulk crystal, with 7 atomic layers and an H-capped back. The lowest 2 layers and their H are held. The best arrangements from annealing with the learned potential PET-MAD-S were at most 0.01 eV lower in DFT. For this record DFT relaxed all but the 32 held atoms of the slab's 84 (Ge₂₈Si₂₈H₂₄O₄), in a periodic cell of 11.07 by 11.07 Å at 90° (1.22 nm²) that is 25 Å high.", "dft": "Plane-wave PAW DFT in our DFT code, with a cutoff of 540 eV (around which the plane waves fade out), a 2×2 mesh of k-points shifted from Γ by 0.5 and 0.5 of a step, Gaussian smearing of 0.01 eV and a dipole correction. Each gas is one molecule in a box, at the same cutoff. Structures were converged on r²SCAN+rVV10's own forces, to 0.03 eV/Å unless a doubt says otherwise, by our optimiser, in which a learned potential only chooses the next point. Each energy is then a single point with a search for lower electronic states, magnetic ones included. The values in HSE06-D3(BJ), rev-vdW-DF2, RPBE and ωB97M-V are such single points on r²SCAN+rVV10's structures, and not those methods' own minima or saddles. RPBE has no dispersion term, so can put a state that dispersion binds, as it does a large adsorbed molecule, far too high. VASP 6.6.1 repeated r²SCAN+rVV10's single points, with its own PAW datasets and a cutoff of 600 eV.", "search": "Paths were searched with the potential PET-MAD (PET-MAD-S 1.6, learned from r²SCAN without spin), with D3(BJ) added. From 2 choices of reacting atoms it relaxed 166 poses with the bonds half made, tried to climb from 16 of them to saddles, and drove the bonds from 16 other starts, and found 32 paths, repeats included. 3 of the lowest paths were then tried in DFT. The record gives one that runs downhill from the gas if there is one, and otherwise the lowest, preferring those without side reactions. Each saddle has a negative curvature in DFT, and was followed down on both sides. A lower path, or another reaction altogether, may exist. Any barrier between the gas and the path's start wasn't searched for in DFT. Beside those counts, a second search from 36 new starts, with another learned potential, offered DFT no further path. The lowest product was also sought by a second search, from new starts.", "clusters": "A value “on a cluster” is the slab's in ωB97M-V, plus the named method's less ωB97M-V's on H18Ge2O2Si7, which is cut from each structure around the reacting atoms, with H on its 13 cut bonds. A gas is its own cluster. Those runs are our DFT code's, all-electron and scalar-relativistic, with the functionals in x2c-TZVPPall with added diffuse functions, and with no counterpoise correction. CCSD(T) is on restricted Hartree–Fock orbitals, with a frozen core and frozen natural orbitals, in x2c-TZVPPall, and MP2 adds the step to x2c-QZVPPall with diffuse functions, without extrapolating. Whatever the cluster leaves out, such as most of a molecule's binding by dispersion, stays the hybrid's. As a test of the cut, the change from r²SCAN+rVV10 to ωB97M-V in the barrier differs by 0.02 eV between cluster and slab, or 1% of that value. The lowest product has a cluster of its own, around its reacting atoms and any other changed bonds, which is cut from the surface before the step too. No test of that cut is given.", "zero_point_terms": "They are harmonic, from the vibrations of 14 atoms at and around the reacting bonds, with all the others held.", "warnings": "The optimiser's points go through the program's interface for dynamics, which can warn of a trajectory's energy whenever the search jumps to an unrelated structure. A real change of electronic state at a given structure shows against its single point, and is then listed as a doubt."}, "known_errors": ["Where 17 saddles from the same search were set against experiments, mostly for small molecules on silicon and metals, r²SCAN+rVV10's energy from the gas was off by 0.38 eV on average (70% of their mean size), and too low in 16. Against seven measured activation energies of eliminations from silanes, halodisilanes and germanes in the gas, r²SCAN+rVV10 with zero-point terms was off by 0.18 eV on average (8%), and missed our mark on the changes between like reactions (0.28 eV off, or about 100% of their mean size). On those molecules ωB97M-V (7%) and CCSD(T) (5%) met our marks. The highest step of one atom's removal didn't predict the measured activation energies of eight whole etches of Si and SiO₂, and missed our mark. Three of those, all by halogens or their atoms, had a stage for which no path to a stable product was found, and the other five were off by 0.8 eV on average (about 80%).", "In a random 44 steps with a whole barrier, a harder search from another seed moved that by a mean 0.04 eV (3%), and lowered no highest saddle by over 0.05 eV, but in two it found only a barrier 0.3 or 0.5 eV (5 or 48%) higher. Of eight with a partial or stray path, it lowered one by 1.05 eV (75% of those barriers' mean). Of 11 with no barrier, it gave a saddle in one. ", "Energies are electronic ones, extrapolated to no smearing, with no zero-point, thermal or entropy terms and no spin–orbit coupling. They hold for this slab and coverage, and the slab's size wasn't varied for this case."], "doubts": ["The alloy is one random arrangement, with each layer half Ge and every dimer Si–Ge, whereas Ge gathers at a real face."], "reacting_bonds": {"mechanism_searched": "The reacting Si atom gains OH, and the Si atom from which it parts gains H.", "site_and_mechanism": "directly", "bonds_to_form": ["Si55–O85", "Si48–H86"], "bonds_to_break": ["O85–H86", "Si55–Si48"]}, "outcome": "One saddle was found on the path.", "values": [{"quantity": "barrier", "definition": "The energy of the saddle less that of the path's start.", "eV": {"r²SCAN+rVV10": 1.65, "CCSD(T) on a cluster": 1.8, "HSE06-D3(BJ)": 1.66, "rev-vdW-DF2": 1.61, "RPBE": 1.72, "ωB97M-V": 1.7, "r²SCAN+rVV10 in VASP": 1.66}, "agreement": "The slab's 4 methods with dispersion span 0.09 eV, or 5% of r²SCAN+rVV10's value.", "zero_point_term_to_add_eV": {"r²SCAN+rVV10": -0.04}}, {"quantity": "saddle's energy from the gas", "definition": "The energy of the saddle less that of the reactants apart. It's negative where the saddle lies below the gas's level.", "eV": {"r²SCAN+rVV10": 0.98, "CCSD(T) on a cluster": 1.2, "HSE06-D3(BJ)": 1.04, "rev-vdW-DF2": 1.0, "RPBE": 1.51, "ωB97M-V": 1.08, "r²SCAN+rVV10 in VASP": 0.98}, "agreement": "The slab's 4 methods with dispersion agree on the sign, and span 0.10 eV, or 10% of r²SCAN+rVV10's value. RPBE, without dispersion, has the same sign as r²SCAN+rVV10.", "zero_point_term_to_add_eV": {"r²SCAN+rVV10": 0.05}}, {"quantity": "reverse barrier", "definition": "The energy of the saddle less that of the path's end.", "eV": {"r²SCAN+rVV10": 1.6, "CCSD(T) on a cluster": 1.75, "HSE06-D3(BJ)": 1.46, "rev-vdW-DF2": 1.51, "RPBE": 1.51, "ωB97M-V": 1.74, "r²SCAN+rVV10 in VASP": 1.61}, "agreement": "The slab's 4 methods with dispersion span 0.28 eV, or 18% of r²SCAN+rVV10's value.", "zero_point_term_to_add_eV": {"r²SCAN+rVV10": 0.03}}, {"quantity": "adsorption energy", "definition": "The energy of the path's start less that of the reactants apart. It's negative where the gas binds, before it reacts. Only places near the reacting sites were searched.", "eV": {"r²SCAN+rVV10": -0.66, "CCSD(T) on a cluster": -0.6, "HSE06-D3(BJ)": -0.62, "rev-vdW-DF2": -0.61, "RPBE": -0.21, "ωB97M-V": -0.62, "r²SCAN+rVV10 in VASP": -0.68}, "agreement": "The slab's 4 methods with dispersion agree on the sign, and span 0.05 eV, or 8% of r²SCAN+rVV10's value. RPBE, without dispersion, has the same sign as r²SCAN+rVV10.", "zero_point_term_to_add_eV": {"r²SCAN+rVV10": 0.09}}, {"quantity": "reaction energy", "definition": "The energy of the path's end less that of the reactants apart. It's negative where the step releases energy. The product is the minimum in which this path ends, and may not be the lowest.", "eV": {"r²SCAN+rVV10": -0.62, "CCSD(T) on a cluster": -0.55, "HSE06-D3(BJ)": -0.42, "rev-vdW-DF2": -0.51, "RPBE": 0.0, "ωB97M-V": -0.66, "r²SCAN+rVV10 in VASP": -0.62}, "agreement": "The slab's 4 methods with dispersion agree on the sign, and span 0.24 eV, or 39% of r²SCAN+rVV10's value.", "zero_point_term_to_add_eV": {"r²SCAN+rVV10": 0.03}}, {"quantity": "reaction energy to the lowest product found", "definition": "The same equation's energy, to the lowest product of a separate search over sites and conformers, which a learned potential proposed and DFT relaxed. No path to that product was calculated. This case's series take this value. Its route or site: directly. In it Si48 is bonded to H86, Si35, Si40 and Ge56; Si55 is bonded to O85, O82, Ge54 and Si47; O85 is bonded to H87 and Si55; H86 is bonded to Si48.", "eV": {"r²SCAN+rVV10": -0.67, "CCSD(T) on a cluster": -0.61, "HSE06-D3(BJ)": -0.48, "rev-vdW-DF2": -0.55, "RPBE": -0.03, "ωB97M-V": -0.71, "r²SCAN+rVV10 in VASP": -0.68}, "agreement": "The slab's 4 methods with dispersion agree on the sign, and span 0.23 eV, or 34% of r²SCAN+rVV10's value."}], "rate_constants": {"about": "log₁₀ of rates in s⁻¹ over one saddle at one site, by harmonic transition-state theory. Each takes its method's energies, and r²SCAN+rVV10's quantum vibrations of the atoms that the zero-point terms cover, with those under 50 cm⁻¹ raised to that. The spread is that of the methods with dispersion. It isn't the whole error, since tunnelling, other paths, anharmonic motion and the other atoms' entropy are left out. None is given where a barrier is too low for the theory, or from a molecule that the method binds by under 3kT. They haven't been checked against measurements, and aren't rates of growth or etching.", "tables": [{"of": "From the gas over the saddle. It's for a free site and an ideal gas at 1 Torr, and holds while adsorbed molecules mostly desorb again. None is given where they would mostly fill the site.", "rates": [{"celsius": 25, "log10_per_second": {"r²SCAN+rVV10": -15.2, "CCSD(T) on a cluster": -18.9, "HSE06-D3(BJ)": -16.1, "rev-vdW-DF2": -15.5, "RPBE": -24.1, "ωB97M-V": -16.8}, "spread_in_decades": 3.7}, {"celsius": 250, "log10_per_second": {"r²SCAN+rVV10": -8.0, "CCSD(T) on a cluster": -10.1, "HSE06-D3(BJ)": -8.5, "rev-vdW-DF2": -8.1, "RPBE": -13.1, "ωB97M-V": -8.9}, "spread_in_decades": 2.1}, {"celsius": 600, "log10_per_second": {"r²SCAN+rVV10": -4.0, "CCSD(T) on a cluster": -5.3, "HSE06-D3(BJ)": -4.3, "rev-vdW-DF2": -4.1, "RPBE": -7.1, "ωB97M-V": -4.6}, "spread_in_decades": 1.3}]}, {"of": "From the path's start over the saddle. The molecule can desorb instead, so this doesn't rank gases by how readily they react.", "rates": [{"celsius": 25, "log10_per_second": {"r²SCAN+rVV10": -15.1, "CCSD(T) on a cluster": -17.8, "HSE06-D3(BJ)": -15.4, "rev-vdW-DF2": -14.5, "RPBE": -16.4, "ωB97M-V": -16.0}, "spread_in_decades": 3.3}, {"celsius": 250, "log10_per_second": {"r²SCAN+rVV10": -3.6, "CCSD(T) on a cluster": -5.1, "HSE06-D3(BJ)": -3.7, "rev-vdW-DF2": -3.2, "RPBE": null, "ωB97M-V": -4.1}, "spread_in_decades": 1.9}, {"celsius": 600, "log10_per_second": {"r²SCAN+rVV10": 2.5, "CCSD(T) on a cluster": 1.6, "HSE06-D3(BJ)": 2.4, "rev-vdW-DF2": 2.7, "RPBE": null, "ωB97M-V": 2.2}, "spread_in_decades": 1.1}]}, {"of": "Backwards from the path's end over the saddle.", "rates": [{"celsius": 25, "log10_per_second": {"r²SCAN+rVV10": -15.0, "CCSD(T) on a cluster": -17.5, "HSE06-D3(BJ)": -12.5, "rev-vdW-DF2": -13.5, "RPBE": -13.4, "ωB97M-V": -17.2}, "spread_in_decades": 5.0}, {"celsius": 250, "log10_per_second": {"r²SCAN+rVV10": -3.1, "CCSD(T) on a cluster": -4.5, "HSE06-D3(BJ)": -1.7, "rev-vdW-DF2": -2.2, "RPBE": -2.1, "ωB97M-V": -4.3}, "spread_in_decades": 2.8}, {"celsius": 600, "log10_per_second": {"r²SCAN+rVV10": 3.3, "CCSD(T) on a cluster": 2.4, "HSE06-D3(BJ)": 4.1, "rev-vdW-DF2": 3.8, "RPBE": 3.8, "ωB97M-V": 2.5}, "spread_in_decades": 1.7}]}]}, "notes": ["HSE06-D3(BJ)'s values are less sure, since the program warned of the saddle (dispersion reference change)."], "states": {"about": "All of these are r²SCAN+rVV10's, unless a key names another method. An atom's number is its place in the cell, and a bonded neighbour is any atom within about 1.3 times the sum of the covalent radii, which at a saddle can be a mere contact. Energies count from the surface before the step, with any arriving gas far away. An imaginary wavenumber is from DFT's curvature along a direction that the optimiser's model gave, so its size is a lower limit. Stiff vibrations are the harmonic ones above 1300 cm⁻¹, of the atoms around the reacting bonds alone. Bader's charges are left out where their basins were doubtful, and on a slab with covalent bonds between like atoms, where their signs can mislead. Löwdin's are on another scale, and are too positive by the electrons that their orbitals miss, as their mean shows. A slab's gap and edges are those of the whole thin slab at its k-points, surface states and underside included, so they aren't the material's own. Those points omit Γ, so they can overstate even the slab's gap, and serve only to compare states. Where a molecule has no bound empty level, its LUMO is a state of its box. The dipole is the whole cell's, and is positive where its positive end is on top.", "in_order": [{"state": "the surface before the step", "is": "a minimum", "lengths_Å": {"Si55–Si48": 2.37}, "stiff_vibrations_per_cm": [2030, 2043, 3830], "bonded_neighbours_Å": {"Si48": "Si35 2.36, Si55 2.37, Si40 2.39, Ge56 2.41", "Si55": "O82 1.66, Si47 2.35, Si48 2.37, Ge54 2.47"}, "loewdin_charges_e": {"Si48": 0.0, "Si55": 0.65, "mean of all atoms": 0.04}, "gap_eV": {"r²SCAN+rVV10": 1.48, "HSE06-D3(BJ)": 1.89}, "band_edges_from_the_vacuum_eV": {"r²SCAN+rVV10": {"highest_filled": -4.72, "lowest_empty": -3.24}, "HSE06-D3(BJ)": {"highest_filled": -4.98, "lowest_empty": -3.09}}, "dipole_e_Å": 0.23}, {"state": "the arriving gas", "is": "a molecule of H₂O", "lengths_Å": {"O85–H86": 0.96}, "stiff_vibrations_per_cm": [1642, 3811, 3913], "bonded_neighbours_Å": {"O85": "H86 0.96, H87 0.96", "H86": "O85 0.96"}, "loewdin_charges_e": {"O85": -0.73, "H86": 0.43, "mean of all atoms": 0.04}, "homo_lumo_gap_eV": {"r²SCAN+rVV10": 7.22, "HSE06-D3(BJ)": 7.97}}, {"state": "the path's start", "is": "a minimum", "energy_eV": -0.66, "lengths_Å": {"Si55–O85": 3.87, "Si48–H86": 3.42, "O85–H86": 0.97, "Si55–Si48": 2.36}, "stiff_vibrations_per_cm": [1654, 1989, 2043, 3658, 3751, 3821], "bonded_neighbours_Å": {"Si48": "Si55 2.36, Si35 2.36, Si40 2.40, Ge56 2.41", "Si55": "O82 1.68, Si47 2.36, Si48 2.36, Ge54 2.47", "O85": "H86 0.97, H87 0.97", "H86": "O85 0.97"}, "loewdin_charges_e": {"Si48": 0.02, "Si55": 0.61, "O85": -0.7, "H86": 0.41, "mean of all atoms": 0.04}, "gap_eV": {"r²SCAN+rVV10": 1.48, "HSE06-D3(BJ)": 1.88}, "dipole_e_Å": 0.11}, {"state": "the saddle", "is": "a saddle", "energy_eV": 0.98, "lengths_Å": {"Si55–O85": 1.84, "Si48–H86": 2.12, "O85–H86": 1.03, "Si55–Si48": 3.12}, "angles_deg": {"H86–O85–Si55": 99, "Si48–Si55–O85": 70, "O85–H86–Si48": 145, "Si55–Si48–H86": 46}, "imaginary_wavenumber_per_cm": 188, "stiff_vibrations_per_cm": [1336, 1984, 2021, 2545, 3699, 3742], "bonded_neighbours_Å": {"Si48": "Si35 2.35, Si40 2.38, Ge56 2.42", "Si55": "O82 1.67, O85 1.84, Si47 2.36, Ge54 2.42", "O85": "H87 0.97, H86 1.03, Si55 1.84", "H86": "O85 1.03"}, "loewdin_charges_e": {"Si48": -0.24, "Si55": 0.92, "O85": -0.58, "H86": 0.36, "mean of all atoms": 0.04}, "gap_eV": {"r²SCAN+rVV10": 1.33, "HSE06-D3(BJ)": 1.71}, "dipole_e_Å": 0.45}, {"state": "the path's end", "is": "a minimum", "energy_eV": -0.62, "lengths_Å": {"Si55–O85": 1.65, "Si48–H86": 1.49, "O85–H86": 2.34, "Si55–Si48": 3.7}, "stiff_vibrations_per_cm": [2013, 2067, 2161, 3674, 3824], "bonded_neighbours_Å": {"Si48": "H86 1.49, Si35 2.34, Si40 2.36, Ge56 2.39", "Si55": "O85 1.65, O82 1.65, Si47 2.43, Ge54 2.44", "O85": "H87 0.96, Si55 1.65", "H86": "Si48 1.49"}, "loewdin_charges_e": {"Si48": 0.18, "Si55": 1.13, "O85": -0.75, "H86": -0.08, "mean of all atoms": 0.04}, "gap_eV": {"r²SCAN+rVV10": 1.65, "HSE06-D3(BJ)": 2.06}, "dipole_e_Å": 0.24}]}, "structures": {"about": "Positions in Å of the reacting groups and the atoms that hold them, with the vacuum along +z. The minima and saddles are r²SCAN+rVV10's. The slab is periodic in its plane, so two bonded atoms may be printed a cell apart.", "the path's start": "Si35 2.77 -0.01 12.37; Si40 0.03 2.77 12.58; Si47 -1.30 -1.46 13.90; Si48 1.46 1.31 13.83; Ge54 2.25 -2.19 15.13; Si55 0.49 -0.46 15.06; Ge56 3.30 2.16 15.11; O82 0.08 0.12 16.58; O85 0.21 2.95 16.86; H86 1.17 2.86 16.86; H87 -0.10 2.03 16.86", "the saddle": "Si35 2.71 0.00 12.40; Si40 0.08 2.76 12.57; Si47 -1.32 -1.50 13.96; Si48 1.35 1.22 13.88; Ge54 2.42 -2.33 15.13; Si55 0.34 -1.17 15.61; Ge56 3.22 2.17 15.08; O82 -0.08 -1.96 17.02; O85 0.21 0.40 16.55; H86 0.65 1.03 15.87; H87 0.64 0.39 17.42", "the path's end": "Si35 2.76 -0.01 12.34; Si40 0.04 2.83 12.49; Si47 -1.27 -1.51 14.09; Si48 1.47 1.40 13.70; Ge54 2.39 -2.37 15.19; Si55 0.31 -1.32 15.92; Ge56 3.22 2.17 15.14; O82 -0.13 -2.32 17.16; O85 0.37 0.14 16.69; H86 0.50 0.50 14.38; H87 0.38 0.04 17.64"}, "run_times": ["search for the step's paths with the learned potential PET-MAD and D3(BJ) (87 atoms): 1,939 s on 16 vCPUs (AMD EPYC).", "starts for a second search with the learned potential PET-MAD and D3(BJ) (87 atoms): 260 s on 8 vCPUs (AMD EPYC).", "searches for saddles and their ends with a learned potential, and not DFT (87 atoms): 82 s on one shared H100.", "r²SCAN+rVV10 relaxation in our DFT code, with the learned potential PET-MAD choosing the steps, 9 runs (84 to 87 atoms): 61 to 259 s each on 16 vCPUs (AMD EPYC, Intel Xeon).", "r²SCAN+rVV10 single point in our DFT code, with a search for lower electronic states, 12 runs (84 to 87 atoms): 77 to 298 s each on 16 vCPUs (AMD EPYC, Intel Xeon, Intel Xeon 6975P-C).", "r²SCAN+rVV10 relaxation of a molecule in our DFT code, with the learned potential PET-MAD choosing the steps (3 atoms): 9 s on 8 vCPUs (AMD EPYC).", "r²SCAN+rVV10 single point of a molecule in our DFT code, with a search for lower electronic states (3 atoms): 13 s on 8 vCPUs (AMD EPYC).", "r²SCAN+rVV10 search for saddles and their ends in our DFT code, with the learned potential PET-MAD choosing the steps (87 atoms): 905 s on 16 vCPUs (Intel Xeon).", "search for the lowest product with the learned potential PET-MAD and D3(BJ) (87 atoms): 469 s on 16 vCPUs (AMD EPYC).", "first guesses at the step's saddles with the learned potential PET-MAD and D3(BJ) (87 atoms): 329 s on 16 vCPUs (AMD EPYC).", "relaxations with a learned potential, and not DFT (87 atoms): 40 s on one shared H100.", "checks of the proposed structures with the learned potential PET-MAD and D3(BJ) (87 atoms): 20 s on 8 vCPUs (AMD EPYC).", "rev-vdW-DF2 single point in our DFT code, with a search for lower electronic states, 2 runs (84 to 87 atoms): 58 to 76 s each on 16 vCPUs (AMD EPYC, Intel Xeon).", "RPBE single point in our DFT code, with a search for lower electronic states, 2 runs (84 to 87 atoms): 96 to 113 s each on 16 vCPUs (Intel Xeon).", "HSE06-D3(BJ) single point in our DFT code, with a search for lower electronic states, 2 runs (84 to 87 atoms): 21 to 24 s each on one H100.", "ωB97M-V single point in our DFT code, with a search for lower electronic states, 2 runs (84 to 87 atoms): 43 to 45 s each on one H100.", "rev-vdW-DF2 single point of a molecule in our DFT code, with a search for lower electronic states (3 atoms): 9 s on 8 vCPUs (AMD EPYC).", "RPBE single point of a molecule in our DFT code, with a search for lower electronic states (3 atoms): 6 s on 8 vCPUs (AMD EPYC).", "HSE06-D3(BJ) single point of a molecule in our DFT code, with a search for lower electronic states (3 atoms): 11 s on 8 vCPUs (AMD EPYC).", "ωB97M-V single point of a molecule in our DFT code, with a search for lower electronic states (3 atoms): 30 s on 8 vCPUs (AMD EPYC).", "rev-vdW-DF2 single points on 3 structures in our DFT code, with a search for lower electronic states (87 atoms): 221 s on 16 vCPUs (Intel Xeon).", "RPBE single points on 3 structures in our DFT code, with a search for lower electronic states (87 atoms): 449 s on 16 vCPUs (Intel Xeon).", "HSE06-D3(BJ) single points on 3 structures in our DFT code, with a search for lower electronic states (87 atoms): 66 s on one H100.", "ωB97M-V single points on 3 structures in our DFT code, with a search for lower electronic states (87 atoms): 143 s on one H100.", "r²SCAN+rVV10 force constants by finite differences in our DFT code, 4 runs (84 to 87 atoms): 1,267 to 2,355 s each on 16 vCPUs (AMD EPYC, AMD EPYC 9755, Intel Xeon, Intel Xeon 6975P-C).", "r²SCAN+rVV10 force constants by finite differences in our DFT code (3 atoms): 32 s on 8 vCPUs (AMD EPYC).", "single points of a molecule or a capped cluster in HSE06-D3(BJ), ωB97M-V, r²SCAN+rVV10, in a triple-zeta basis, in our DFT code, 6 runs (3 to 29 atoms): 2 to 116 s each on 8 vCPUs (AMD EPYC, Intel Xeon).", "CCSD(T) of a molecule or a capped cluster in a triple-zeta basis, with MP2 in a quadruple-zeta one, in our DFT code, 5 runs (26 to 29 atoms): 203 to 590 s each on 32 vCPUs (AMD EPYC, Intel Xeon).", "CCSD(T) of a molecule or a capped cluster in a triple-zeta basis, with MP2 in a quadruple-zeta one, in our DFT code (3 atoms): 3 s on 8 vCPUs (AMD EPYC)."]}